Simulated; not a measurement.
{"formula": "Li2In2SiS6", "space_group": "Cc", "property": "dielectric response", "method": {"name": "r²SCAN perturbation theory, at 0 K", "program": "dft", "known_error": "In our tests against measurements, in r²SCAN, electronic permittivities of main-group and closed-shell compounds were typically 4% too high (65 crystals), and static ones under 20 were 4% off (85, mostly measured at room temperature)."}, "notes": ["The indices and the reflectance, at normal incidence, hold well below the gap and above the vibrations, and the polarisability is by Clausius and Mossotti's relation. A single permittivity is a mean over directions, and the single index and the reflectance follow from the mean electronic permittivity. The principal indices are listed lowest first, and the birefringence is their spread.", "Tensors have x along a and y in the plane of a and b, and a Born tensor is that of the atom at its site's listed position, with a row for each direction of the field. An element's sites are numbered in the structure's order.", "The listed frequencies are harmonic, at Γ and transverse, with each degenerate set given once. Stability away from Γ wasn't calculated.", "The static permittivity is for a cell that keeps its shape, so it leaves out any part from a piezoelectric strain.", "The remaining notes are on the crystal's structure and ground state.", "The gap in r²SCAN is typically 20 to 30% too narrow, by our tests."], "values": {"static_permittivity": 8.91, "electronic_permittivity": 4.68, "ionic_permittivity": 4.23, "refractive_index": 2.16, "principal_refractive_indices": [2.086, 2.164, 2.237], "birefringence": 0.152, "reflectance_below_the_gap": 0.135, "electronic_polarisability_Å3_per_formula_unit": 32.3, "static_permittivity_tensor": [[9.48, 0, -0.71], [0, 8.06, 0], [-0.71, 0, 9.18]], "electronic_permittivity_tensor": [[4.79, 0, -0.15], [0, 4.35, 0], [-0.15, 0, 4.9]], "born_charges_e": [{"site": "Li1", "mean": 1.19, "tensor": [[1.14, 0.1, 0.19], [-0.24, 1.31, -0.08], [0.09, 0.16, 1.14]]}, {"site": "Li2", "mean": 1.15, "tensor": [[1.1, -0.1, 0.04], [-0.28, 1.25, -0.08], [0.11, -0.1, 1.11]]}, {"site": "In1", "mean": 2.76, "tensor": [[3.17, -0.22, -0.24], [-0.57, 2.13, -0.09], [-0.02, -0.06, 2.97]]}, {"site": "In2", "mean": 2.71, "tensor": [[2.75, -0.07, -0.17], [-0.04, 2.28, 0.11], [-0.62, -0.32, 3.12]]}, {"site": "Si", "mean": 2.67, "tensor": [[2.68, -0.6, -0.62], [-0.39, 2.48, 0.1], [-0.2, -0.57, 2.86]]}, {"site": "S1", "mean": -1.82, "tensor": [[-1.96, 0.2, 0.21], [0.26, -1.59, 0.2], [0.28, 0.17, -1.91]]}, {"site": "S2", "mean": -1.74, "tensor": [[-1.59, 0.26, 0.36], [0.35, -1.16, -0.14], [0.32, -0.05, -2.46]]}, {"site": "S3", "mean": -1.71, "tensor": [[-1.3, 0.13, 0.09], [0.13, -1.86, -0.42], [0.09, -0.51, -1.99]]}, {"site": "S4", "mean": -1.76, "tensor": [[-2.24, 0.56, 0.44], [0.62, -1.78, -0.25], [0.2, -0.14, -1.24]]}, {"site": "S5", "mean": -1.74, "tensor": [[-1.55, -0.11, -0.03], [-0.13, -1.51, -0.08], [-0.03, -0.19, -2.15]]}, {"site": "S6", "mean": -1.73, "tensor": [[-2.2, 0.55, -0.27], [0.52, -1.53, -0.07], [-0.23, -0.04, -1.45]]}], "infrared_active_frequencies_cm-1": [50, 54, 57, 61, 68, 70, 75, 78, 89, 89, 95, 104, 105, 108, 110, 128, 138, 144, 145, 149, 157, 158, 170, 193, 194, 206, 212, 232, 232, 250, 256, 262, 266, 276, 283, 283, 286, 291, 292, 296, 296, 298, 300, 302, 305, 310, 313, 317, 318, 325, 327, 329, 331, 340, 349, 410, 419, 524, 524, 535, 559, 566, 566], "permittivity_that_each_adds": [0.09, 0.02, 0.06, 0.01, 0.03, 0.44, 0.0, 0.11, 0.02, 0.05, 0.0, 0.14, 0.03, 0.21, 0.05, 0.01, 0.1, 0.0, 0.01, 0.02, 0.04, 0.07, 0.02, 0.16, 0.03, 0.12, 0.06, 0.18, 0.1, 0.28, 0.0, 0.11, 0.04, 0.04, 0.03, 0.01, 0.03, 0.17, 0.0, 0.01, 0.11, 0.05, 0.08, 0.08, 0.21, 0.06, 0.13, 0.03, 0.01, 0.04, 0.02, 0.11, 0.05, 0.0, 0.0, 0.0, 0.0, 0.05, 0.09, 0.13, 0.03, 0.03, 0.01], "other_optical_frequencies_cm-1": [], "highest_polar_longitudinal_frequency_cm-1": 575}, "structure": {"cell": {"a": 12.17, "b": 7.077, "c": 12.15, "beta": 110.04}, "sites": [["Li", "4a", 0, 0.101, 0], ["Li", "4a", 0.2082, 0.2937, 0.6599], ["In", "4a", 0.0218, 0.4022, 0.3093], ["In", "4a", 0.344, 0.0694, 0.0046], ["Si", "4a", 0.2741, 0.2322, 0.2483], ["S", "4a", 0.0159, 0.2545, 0.4916], ["S", "4a", 0.2007, 0.2563, 0.0638], ["S", "4a", 0.2065, 0.0142, 0.7998], ["S", "4a", 0.2259, 0.4768, 0.3226], ["S", "4a", 0.3953, 0.2293, 0.6189], ["S", "4a", 0.4587, 0.2428, 0.3046]], "relaxed_in": "r²SCAN", "starting_structure": "a measured one from the Crystallography Open Database"}, "ground_state": {"method": "r²SCAN", "program": "dft", "energy_above_hull_meV_per_atom": 0, "magnetic_order": "none"}, "notes_on_the_results": {"notes": ["Of the 4.23 that the ions add to the mean permittivity, 0.44 comes from the vibration at 70 cm⁻¹ (kinetic energy 67% S and 24% In). The polar vibrations' mean frequency, weighted by what each adds and taken over inverse squares, is 131 cm⁻¹. That leaves out those under 54 cm⁻¹, which together add only 0.09.", "The lowest optical vibration's kinetic energy is 61% In and 34% S, and the highest one's 62% Si and 37% S."]}, "run_times": {"this_property": ["r²SCAN DFPT Γ-point phonons, permittivity and Born charges with their ground state (22 atoms, 32 k-points, further k-points of its own for the field's response): 8 s on one H100 GPU."]}}